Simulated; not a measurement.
{"formula": "Sc4Co3In16", "space_group": "P4/mmm", "property": "magnetic ground state among collinear orders", "method": {"name": "r²SCAN", "program": "dft", "known_error": "On metals of V to Ni other than oxides and halides in our tests, it told rightly whether a magnet has a net moment or is an antiferromagnet in 82 of 96, made strong magnets' net moments 14% too large on average, and gave moments to 13 of 22 that have no magnetic order. Its competing phases and elements may have used any of our builds. Put on one zero, their energies agreed within 0.13 meV per atom in nine of ten, but about one magnetic run in fifty ended in another state."}, "notes": ["r²SCAN puts the magnetic metals Cr, Fe and Co too low in energy beside many of their compounds, so one that has been made can seem unstable, most of all where that element is among its competing phases."], "caution": "Some of these results are doubtful; see the notes after them.", "values": {"magnetic_order": "none", "kind_of_order_is_decided_in_this_method": true, "net_moment_μB_per_formula_unit": 0.0, "list_of_orders": [{"order": "spins opposed in all of the Co2–Co2 pairs at 4.53 Å and none at 11.90 Å (0.4 μB on Co)", "energy_meV_per_magnetic_atom": -0.6}, {"order": "spins opposed in all of the Co2–Co2 pairs at 4.53 Å and all at 11.90 Å (0.3 μB on Co)", "energy_meV_per_magnetic_atom": -0.1}, {"order": "no moments", "energy_meV_per_magnetic_atom": 0}]}, "structure": {"cell": {"a": 6.41, "c": 11.897}, "sites": [["Sc", "4i", 0, 0.5, 0.1982], ["Co", "1a", 0, 0, 0], ["Co", "2e", 0, 0.5, 0.5], ["In", "2g", 0, 0, 0.2087], ["In", "2h", 0.5, 0.5, 0.1944], ["In", "4j", 0.2711, 0.2711, 0], ["In", "8r", 0.2508, 0.2508, 0.3794]], "relaxed_in": "r²SCAN", "starting_structure": "a guess, made by putting other elements into a known structure and scaling its cell"}, "ground_state": {"method": "r²SCAN", "program": "dft", "energy_above_hull_meV_per_atom": 55}, "notes_on_the_results": {"notes": ["By their coarse meshes of k-points, the list's energies can be several meV off.", "This is the lowest state found from nine collinear starts. The list's distances and energies, per magnetic atom, are from rougher runs with fewer k-points, on the structure relaxed from parallel spins. With the two compared states relaxed and with the full k-points, the lowest of them no longer lies lower. The atoms that count as magnetic here are 2/3 of the Co."]}}